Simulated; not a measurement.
{"material": "amorphous SiO₂/largely crystalline HfO₂ with an oxide layer of 75% P and 25% Sr", "family": "dipole layers between amorphous silica and largely crystalline hafnia", "design": {"dopant": "Sr", "codopant": "P", "share": 75}, "added_cations_1e14_per_cm2": {"P": 5.44, "Sr": 1.81}, "method": "Learned potentials made this structure. NEP89 quenched the two films, and PET-MAD relaxed them, and then, with every mass set to 25 u, melted the middle of the stack at 5000 K, held it at 3200 K for 4.5 ps, cooled it to 1400 K in 9 ps and then to 100 K, and relaxed it. r²SCAN at 500 eV (PAW, Γ point, dipole correction) then relaxed it for up to 12 steps, towards 0.12 eV/Å. Atoms tagged 0 stayed where the potentials put them, and those tagged 2 moved as one body. The undoped stacks' and crystalline oxides' values were calculated beforehand in the DFT code, with the same PAW files. A threshold shift is the vacuum step of a blank, which is the same stack with a layer of HfO₂, less this stack's. In trials with P alone, no chain of bonds joined the silica to the hafnia in 3 of 16 cells. The shift of such a cell is that of two separate faces with the oxide between them, and not of a bonded gate stack.", "check_against_measurements": "This method missed its check: for six elements, differences between mean shifts were 0.32 V off, where 0.25 was allowed and predicting no change gives 0.44. That supports a large change's direction, and not its size. The other quantities are unchecked. No measured shift was compared for P. Measured with Sr alone, in other stacks: the most negative of five caps of unknown dose (Kirsch et al., Applied Physics Letters, 2008), whose shifts were 0.25 to 0.6 V in size (Sivasubramani et al., VLSI Symposium 2007).", "limits": "There is no silicon channel, gate metal or fixed charge, and the layer was put at the interface by hand. The potentials have no explicit long-range electrostatics. PET-MAD's energies favour large dipoles more than r²SCAN's do, so it probably exaggerates differences between layers. The slab's free faces can set its gap. The melt's height is fixed by an assumed volume for each oxide, which the added thickness mostly repeats.", "note": "This is one small glass. Its step scatters from glass to glass by 0.6 to 1.2 V, depending on the layer, so only the mean of many is a prediction. A state's shares are as the DFT code divides it among the atoms, and another division would give other shares.", "zero_of_the_shifts": "The blank only adds HfO₂ to HfO₂, which should shift nothing, yet its vacuum step lies 0.26 ± 0.05 V from that of the stack with no layer, for an unknown cause. So the zero of these shifts is unsure by about that much, and those from the blank were mostly more negative than the measured ones.", "threshold_shift_of_all_cells_V": {"mean": -0.526, "standard_error": 0.096, "cells": 126, "mean_from_the_stack_with_no_layer": -0.262}, "r2SCAN": {"vacuum_step_hafnia_less_silica_eV": -0.609, "slab_gap_eV": 4.467, "highest_filled_state_shares": {"O": 0.95, "Si": 0.0, "Hf": 0.05, "P": 0.0, "Sr": 0.0}, "lowest_empty_state_shares": {"O": 0.4, "Si": 0.0, "Hf": 0.6, "P": 0.0, "Sr": 0.0}, "threshold_shift_V": -0.742, "largest_force_left_eV_per_angstrom": 0.09, "dopants": {"P": {"effective_coordination_number": 3.89, "oxygen_bond_angstrom": 1.537, "share_of_its_oxygens_on_Si": 0.09, "share_of_its_oxygens_on_Hf": 0.65}, "Sr": {"effective_coordination_number": 5.5, "oxygen_bond_angstrom": 2.536, "share_of_its_oxygens_on_Si": 0.09, "share_of_its_oxygens_on_Hf": 0.45}}, "Si_O_Si_bridges": 47, "oxygens_on_one_Si": 2, "O_O_bonds": 0}, "structure_from_the_learned_potentials": {"cell_angstrom": [10.5, 10.5, 30.0], "elements": "O O O O Si O O Si O Si O Si O O O O O Si Si O O Si Si Si O Si O O O Si O O O Si Si O O O Si O Si O O Si O Si O O Si O O O O O Si O O O O O O Si O Si Si O O O Si O O Si O O Hf O O O O O Hf O Hf Hf O O O Hf Hf O Hf Hf O O Hf Hf O O O O O O O O O Hf O O Hf Hf O O O O O O O Hf O O O Hf Hf Hf O Hf Hf O O O Hf O O O Hf O O O Hf O Hf O Hf O P O O O P O Sr P O O P O O P O Sr O O O O O O P O O", "tags": "1110101011001110101010100111111101010000011100000000000110011100111100011122121222121121222221111111221212212122121121211121112222122112211121221111111111111111111111111", "positions_angstrom": [[2.456, 5.867, 11.414], [7.748, 8.42, 9.628], [9.871, 2.574, 12.039], [5.884, 2.443, 5.556], [0.765, 2.702, 11.238], [0.564, 1.267, 5.471], [7.263, 1.816, 12.018], [8.22, 1.629, 8.356], [8.643, 6.038, 9.535], [3.748, 5.378, 10.536], [4.979, 0.571, 7.322], [3.121, 4.092, 7.739], [6.584, 9.745, 11.696], [0.539, 9.195, 9.968], [3.085, 10.292, 13.4], [8.508, 2.124, 5.316], [9.146, 9.226, 11.754], [9.2, 8.319, 5.933], [1.428, 8.146, 9.07], [8.0, 7.351, 5.327], [5.761, 0.959, 9.892], [5.835, 0.018, 8.574], [7.725, 8.627, 11.242], [1.862, 1.843, 8.833], [3.276, 1.653, 5.687], [4.342, 7.8, 9.122], [8.491, 2.182, 9.837], [3.221, 4.967, 9.071], [10.13, 6.098, 11.692], [0.948, 5.726, 10.796], [8.045, 4.357, 11.452], [0.914, 6.656, 9.467], [7.012, 6.582, 7.604], [8.587, 5.865, 11.162], [3.934, 6.487, 6.226], [2.931, 8.406, 9.607], [9.583, 1.3, 7.553], [5.411, 6.386, 5.532], [4.66, 1.943, 6.506], [0.157, 7.94, 5.284], [6.974, 6.236, 6.003], [0.078, 3.449, 16.094], [3.236, 1.943, 9.747], [8.401, 2.763, 11.353], [1.915, 0.639, 7.742], [9.534, 1.0, 5.949], [1.792, 3.168, 7.871], [2.84, 7.321, 5.367], [8.152, 7.243, 8.564], [7.395, 0.229, 8.168], [2.162, 9.77, 5.481], [4.149, 7.168, 7.668], [7.429, 4.682, 5.685], [3.195, 5.057, 6.451], [1.643, 8.293, 5.864], [4.701, 1.515, 12.054], [4.756, 6.642, 10.233], [9.048, 9.944, 5.682], [7.467, 2.858, 7.598], [7.656, 7.072, 11.796], [2.214, 2.583, 12.046], [6.108, 0.822, 11.464], [4.41, 3.12, 7.595], [1.981, 0.748, 6.096], [3.65, 2.484, 11.219], [0.735, 1.67, 9.97], [5.365, 9.032, 8.96], [0.771, 4.148, 10.486], [7.337, 3.072, 5.99], [9.196, 7.953, 7.536], [1.437, 8.235, 7.461], [0.232, 9.374, 11.55], [3.651, 3.251, 20.948], [9.359, 3.684, 18.854], [2.14, 0.555, 24.288], [0.388, 6.954, 24.712], [7.801, 3.263, 21.049], [2.143, 9.802, 22.704], [0.336, 3.334, 21.074], [5.641, 9.809, 22.7], [9.139, 0.556, 24.286], [5.64, 7.282, 22.901], [9.156, 9.871, 20.564], [5.64, 0.559, 24.285], [0.104, 6.2, 17.35], [4.339, 3.619, 18.071], [5.64, 2.032, 22.895], [7.285, 2.638, 19.254], [7.391, 8.396, 23.184], [7.391, 4.514, 24.657], [5.64, 5.808, 24.289], [0.392, 3.142, 23.186], [3.891, 4.513, 24.661], [0.412, 5.85, 20.119], [9.357, 4.777, 17.064], [0.267, 1.995, 19.334], [8.687, 1.06, 19.409], [2.164, 8.383, 18.988], [8.017, 4.581, 15.488], [3.644, 0.632, 20.748], [0.39, 4.512, 24.657], [9.141, 7.277, 22.891], [0.365, 8.592, 20.971], [7.393, 6.956, 24.711], [7.27, 9.29, 20.987], [7.391, 3.146, 23.183], [2.14, 7.274, 22.898], [1.878, 3.211, 19.03], [3.889, 8.394, 23.188], [9.301, 4.74, 20.693], [7.391, 9.764, 24.659], [0.389, 9.761, 24.655], [10.432, 1.306, 17.402], [2.14, 2.025, 22.896], [5.764, 1.428, 19.642], [3.969, 8.617, 20.952], [3.888, 6.954, 24.716], [3.968, 7.35, 19.038], [9.141, 2.028, 22.896], [4.936, 9.439, 18.672], [2.027, 0.622, 18.759], [2.132, 4.557, 20.59], [3.89, 3.145, 23.186], [0.24, 7.58, 18.776], [5.785, 4.833, 16.46], [2.089, 9.826, 20.528], [2.14, 5.805, 24.29], [5.64, 4.56, 22.702], [3.89, 1.705, 24.712], [3.892, 9.763, 24.661], [3.651, 2.078, 19.244], [7.389, 1.706, 24.71], [9.138, 9.805, 22.701], [7.954, 6.225, 20.404], [5.433, 10.095, 20.628], [9.141, 4.554, 22.7], [0.39, 1.703, 24.715], [3.32, 6.029, 20.218], [1.788, 10.162, 16.812], [0.415, 0.595, 20.725], [9.14, 5.808, 24.283], [3.87, 6.034, 17.456], [0.391, 8.391, 23.183], [2.142, 4.554, 22.705], [6.814, 3.724, 15.923], [1.178, 9.515, 14.823], [4.324, 3.989, 11.19], [7.982, 6.082, 17.932], [1.698, 9.766, 13.423], [1.601, 1.475, 15.691], [8.582, 10.12, 16.895], [4.249, 4.636, 16.928], [6.15, 2.848, 14.923], [9.094, 8.676, 19.0], [0.121, 1.93, 15.947], [9.571, 1.27, 15.122], [3.462, 4.139, 15.766], [4.816, 10.08, 17.227], [0.727, 0.181, 12.463], [3.871, 1.991, 14.647], [3.634, 9.255, 16.612], [4.233, 1.014, 17.319], [5.981, 7.052, 19.136], [7.359, 2.93, 17.164], [6.13, 10.009, 16.518], [1.294, 8.48, 12.501], [7.059, 5.991, 19.158], [0.357, 9.004, 17.237], [6.503, 4.575, 19.217]]}, "structure_after_r2SCAN": {"cell_angstrom": [10.5, 10.5, 30.0], "elements": "O O O O Si O O Si O Si O Si O O O O O Si Si O O Si Si Si O Si O O O Si O O O Si Si O O O Si O Si O O Si O Si O O Si O O O O O Si O O O O O O Si O Si Si O O O Si O O Si O O Hf O O O O O Hf O Hf Hf O O O Hf Hf O Hf Hf O O Hf Hf O O O O O O O O O Hf O O Hf Hf O O O O O O O Hf O O O Hf Hf Hf O Hf Hf O O O Hf O O O Hf O O O Hf O Hf O Hf O P O O O P O Sr P O O P O O P O Sr O O O O O O P O O", "tags": "1110101011001110101010100111111101010000011100000000000110011100111100011122121222121121222221111111221212212122121121211121112222122112211121221111111111111111111111111", "positions_angstrom": [[2.429, 5.846, 11.421], [7.669, 8.4, 9.602], [9.826, 2.536, 12.028], [5.884, 2.443, 5.556], [0.707, 2.698, 11.208], [0.564, 1.267, 5.471], [7.182, 1.815, 12.004], [8.22, 1.629, 8.356], [8.641, 6.044, 9.537], [3.721, 5.361, 10.547], [4.979, 0.571, 7.322], [3.121, 4.092, 7.739], [6.499, 9.712, 11.692], [0.455, 9.218, 9.838], [2.94, 9.928, 13.422], [8.508, 2.124, 5.316], [9.052, 9.246, 11.658], [9.2, 8.319, 5.933], [1.404, 8.134, 9.058], [8.0, 7.351, 5.327], [5.762, 0.959, 9.885], [5.835, 0.018, 8.574], [7.632, 8.607, 11.214], [1.862, 1.843, 8.833], [3.276, 1.653, 5.687], [4.316, 7.797, 9.13], [8.474, 2.17, 9.84], [3.204, 4.963, 9.073], [10.085, 6.066, 11.705], [0.916, 5.723, 10.819], [8.01, 4.339, 11.437], [0.885, 6.659, 9.49], [7.012, 6.582, 7.604], [8.552, 5.848, 11.162], [3.934, 6.487, 6.226], [2.898, 8.395, 9.618], [9.583, 1.3, 7.553], [5.411, 6.386, 5.532], [4.66, 1.943, 6.506], [0.157, 7.94, 5.284], [6.974, 6.236, 6.003], [-1.112, 3.094, 15.734], [3.214, 1.949, 9.753], [8.343, 2.739, 11.355], [1.915, 0.639, 7.742], [9.534, 1.0, 5.949], [1.792, 3.168, 7.871], [2.84, 7.321, 5.367], [8.152, 7.243, 8.564], [7.395, 0.229, 8.168], [2.162, 9.77, 5.481], [4.149, 7.168, 7.668], [7.429, 4.682, 5.685], [3.195, 5.057, 6.451], [1.643, 8.293, 5.864], [4.587, 1.404, 12.016], [4.727, 6.632, 10.236], [9.048, 9.944, 5.682], [7.467, 2.858, 7.598], [7.614, 7.058, 11.785], [2.141, 2.539, 12.04], [6.03, 0.799, 11.473], [4.41, 3.12, 7.595], [1.981, 0.748, 6.096], [3.61, 2.463, 11.243], [0.704, 1.67, 9.941], [5.321, 9.044, 8.958], [0.732, 4.147, 10.481], [7.337, 3.072, 5.99], [9.196, 7.953, 7.536], [1.437, 8.235, 7.461], [0.123, 9.34, 11.41], [2.457, 3.105, 20.561], [8.168, 3.463, 18.537], [0.933, 0.362, 23.942], [-0.819, 6.76, 24.366], [6.57, 3.072, 20.696], [0.937, 9.608, 22.358], [-0.869, 3.146, 20.738], [4.434, 9.616, 22.355], [7.932, 0.363, 23.94], [4.434, 7.088, 22.555], [7.955, 9.642, 20.213], [4.433, 0.365, 23.939], [-1.103, 5.941, 17.038], [3.137, 3.154, 17.431], [4.433, 1.838, 22.549], [6.107, 2.41, 18.906], [6.185, 8.202, 22.838], [6.184, 4.32, 24.312], [4.433, 5.615, 23.943], [-0.815, 2.948, 22.84], [2.685, 4.319, 24.315], [-0.827, 5.665, 19.784], [8.199, 4.479, 16.7], [-0.922, 1.791, 19.023], [7.461, 0.849, 19.18], [0.995, 8.312, 18.546], [6.868, 4.434, 15.087], [2.465, 0.455, 20.429], [-0.816, 4.318, 24.312], [7.934, 7.084, 22.546], [-0.8, 8.376, 20.605], [6.187, 6.762, 24.365], [6.083, 9.042, 20.658], [6.184, 2.952, 22.838], [0.934, 7.081, 22.552], [0.678, 3.05, 18.697], [2.682, 8.2, 22.842], [8.078, 4.536, 20.353], [6.184, 9.57, 24.313], [-0.818, 9.567, 24.309], [9.045, 1.11, 17.163], [0.934, 1.831, 22.551], [4.543, 1.237, 19.239], [2.772, 8.44, 20.581], [2.682, 6.761, 24.37], [2.808, 7.173, 18.58], [7.935, 1.834, 22.551], [3.985, 9.188, 18.407], [0.835, 0.47, 18.466], [0.895, 4.409, 20.238], [2.683, 2.951, 22.84], [-0.914, 7.365, 18.421], [4.612, 4.638, 16.082], [0.899, 9.651, 20.211], [0.933, 5.611, 23.944], [4.433, 4.366, 22.357], [2.683, 1.511, 24.366], [2.685, 9.569, 24.315], [2.448, 1.914, 18.945], [6.182, 1.512, 24.364], [7.931, 9.611, 22.355], [6.69, 5.958, 20.015], [4.255, 9.917, 20.31], [7.934, 4.361, 22.354], [-0.816, 1.509, 24.37], [1.981, 5.927, 19.767], [0.879, 9.71, 16.654], [-0.787, 0.382, 20.412], [7.933, 5.614, 23.938], [2.652, 5.67, 17.168], [-0.816, 8.197, 22.837], [0.936, 4.36, 22.359], [5.687, 3.573, 15.562], [0.848, 9.208, 14.616], [4.281, 3.964, 11.198], [6.765, 5.755, 17.55], [1.538, 9.481, 13.306], [0.497, 1.119, 15.68], [7.519, 9.716, 16.419], [3.063, 4.373, 16.478], [5.046, 2.644, 14.599], [7.958, 8.462, 18.612], [-1.0, 1.559, 15.724], [8.618, 0.81, 14.78], [2.3, 4.027, 15.251], [3.788, 9.574, 16.899], [0.699, 0.055, 12.383], [2.81, 1.745, 14.589], [2.711, 8.493, 16.541], [2.969, 0.386, 16.827], [4.764, 6.773, 18.696], [6.28, 2.824, 16.807], [5.078, 9.585, 16.166], [1.129, 8.309, 12.282], [5.824, 5.693, 18.756], [-0.748, 8.734, 16.783], [5.21, 4.301, 18.838]]}, "run_times": ["melt and quench of 2 cells with the learned potential PET-MAD, 64 runs (169 atoms): 3,320 to 8,867 s each on 4 vCPUs (AMD EPYC).", "r²SCAN relaxation, 127 runs (169 atoms): 142 to 1,340 s each on 16 vCPUs (AMD EPYC, Intel Xeon).", "HSE06 single point, 4 runs (169 atoms): 420 to 1,516 s each on 16 vCPUs (AMD EPYC, Intel Xeon)."]}